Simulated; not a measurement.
{"formula": "Na4BaHg3F12", "space_group": "Im-3", "property": "spin–orbit splittings at the band edges", "method": {"name": "r²SCAN with spin–orbit coupling", "program": "dft", "known_error": "In our tests on 11 semiconductors with no atom heavier than tellurium, r²SCAN's split-off energies were typically 5% under the measured ones (in Carrier and Wei, arXiv:cond-mat/0403409), while its gaps are usually too narrow, and its spin splittings have had only one test against measurement (Sakano et al., arXiv:1205.3005)."}, "notes": ["The bands, and so the gap, were made self-consistent with spin–orbit coupling, with no atom moved.", "The crystal has an inversion, which with time reversal keeps every level twofold, so no band's spins are split.", "Coordinates of k are in the reciprocal axes of the conventional cell.", "The remaining notes are on the crystal's structure and ground state.", "The gap of a halide in r²SCAN is typically 25 to 35% too narrow, by our tests."], "structure": {"cell": {"a": 8.342}, "sites": [["Na", "8c", 0.25, 0.25, 0.25], ["Ba", "2a", 0, 0, 0], ["Hg", "6b", 0, 0.5, 0.5], ["F", "24g", 0, 0.1722, 0.2984]], "relaxed_in": "r²SCAN", "starting_structure": "a calculated one from the Alexandria database"}, "values": {"r²SCAN_gap_without_the_coupling_eV": 2.74, "r²SCAN_gap_with_the_coupling_eV": 2.65, "valence_top_at": "near k = (0.58, 0.42, 0)", "conduction_bottom_at": "Γ", "valence_split_off_energy_eV": 0.031, "valence_spin_splitting_meV": 0, "valence_spin_splitting_coefficient_α_eV_Å": 0, "conduction_spin_splitting_meV": 0, "conduction_spin_splitting_coefficient_α_eV_Å": 0}, "ground_state": {"method": "r²SCAN", "program": "dft", "energy_above_hull_meV_per_atom": 19, "magnetic_order": "none"}, "notes_on_the_results": {"notes": ["Without the coupling, the valence edge at H is a threefold level. With it, the edge there is fourfold, counting spins, and a twofold level lies 31 meV lower, which is the split-off energy.", "Without the coupling, the conduction edge isn't a threefold level that lies clear of the other bands, so it gets no split-off energy."]}, "run_times": {"this_property": ["r²SCAN+SOC single point with band energies (20 atoms, 32 k-points, with a search for the band edges over many further k-points): 28 s on 16 vCPUs (Intel Xeon)."]}}